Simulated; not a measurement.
{"property": "binding of a point defect to a dislocation", "host": "Si", "host_structure": "diamond-cubic", "dislocation": "perfect 60° dislocation", "burgers_vector": "1/2⟨110⟩, 3.85 Å long", "line": "⟨110⟩", "glide_plane": "{111}", "form": "glide set, with a 5/7 ring and its core atoms paired along the line (rings as seen along the line)", "defect": "B in place of Si", "series": ["Substitutes for Si, and its vacancy, at the perfect 60° dislocation (glide set) in Si, by defect", "B in place of Si at the dislocations of Si, by dislocation", "Substitutional B at the perfect 60° dislocation (glide set) in diamond-cubic elements, by host"], "definition": "The defect's energy in the perfect crystal less that at its best place found at the core, each over the same cell without it, so that a positive value means attraction. The defect is defined by the atoms added and removed, and may take any shape. The main value has the Fermi level at the middle of each method's own gap, and on each side the charge that HSE06 makes stable there, among those found. The cores' own bands keep their filling.", "cell": "A periodic cell of 576 atoms, 15.4 Å long along the line, has two straight dislocations of opposite sign. Each lies 18 Å from the nearest other, and the cell was strained to cancel its mean stress, except along the line. They were begun undissociated, and the cell is too small for widely split partials. One dislocation takes the defect.", "method": "Plane-wave PAW DFT in our DFT code, at 0 K, with no vibrations or spin–orbit coupling. Every run has a cutoff of 330 eV (the middle of its fade, and below the program's default for many elements) and Gaussian smearing of 0.01 eV. r²SCAN relaxed the structures, at its own lattice. The values in HSE06 and a dielectric-dependent r²SCAN hybrid (8.5% exact exchange, which is 1/ε∞ in r²SCAN) are single points on those. Each supercell's energy follows our DFT code's search for lower electronic states, magnetic ones included. The reference is a perfect supercell of 576 atoms with the same length along the line. Forces are under 0.02 eV/Å, at the k-point (¼, ¼, ¼). Charged cells have Kumagai and Oba's correction, with r²SCAN's static permittivity (a mean of 11.7), and the two cells are aligned by the potential at the atoms farthest from the cores. A charge counts only where our own test finds its carriers bound to the defect, and not spread through the cell or along a core. A carrier that only a hybrid's own relaxation would trap is missed.", "search": "At the core the learned potential PET-MAD made 79 relaxations, from unlike sites and from random leaps. At each charge of the main search another learned potential relaxed 59 starts. DFT relaxed 11 structures: the lowest of those and some sites picked for their strain or bonding, and at other charges its own lowest and some with a bond opened. The perfect crystal was searched likewise, with 3 in DFT.", "known_errors": "This kind of calculation missed its small check against measurements. In Si, r²SCAN binds neutral O 44% and neutral B 90% more strongly than measured, and neutral Au 53% more weakly, though measurements average over sites. A weaker check of sites, mostly against images of nitride alloys, passed with 9 of 10: in eight cases in GaN, AlN and diamond (four from one experiment) r²SCAN puts the solute on the observed side of the core, as its size alone would, and in GaN it picks the dislocation that gathers more Al, but not the one that gathers more Mg. Binding energies in other hosts, and the charge levels, are unchecked. In 15 repeats, a cell with 1.8 times the atoms changed r²SCAN's binding by 0.025 eV (3%) on average, and by up to 0.08 eV (20%) for a charged dopant in GaAs. In 5, a longer line changed it by 0.016 eV (1%) on average. In 29 random cases, two searches from different seeds, one twice as wide and neither with exchanges of atoms, gave main values within 0.05 eV in 25. For a vacancy and an interstitial in SiC they differed by 0.6 and 0.7 eV (19 and 66%). In 6 cases the energy at some charge differed by over 0.1 eV, so the other charges and the levels are less sure. On 67 bindings in 14 semiconductors, r²SCAN in VASP differed by 0.024 eV (2%) on average, and at most by 0.18 eV (43%), for Cu in InP. That leaves out five in which VASP ended in another spin state, and those in which it gave no value. In 58 tests of r²SCAN, PBEsol and RPBE on small cells, these settings gave forces within 0.5% of those at 600 eV with the default cores.", "doubts": ["Some of these results are doubtful; see the notes after them."], "charge": {"at_the_core": -1, "in_the_perfect_crystal": -1}, "binding_energy_eV": {"r²SCAN": 0.56, "HSE06": 0.56, "dielectric-dependent r²SCAN hybrid": 0.57}, "agreement": "All find attraction. They span 0.01 eV, or 2% of their mean size.", "by_charge": {"+1": {"r²SCAN at the core": "leaves holes in a band", "r²SCAN in the perfect crystal": "leaves holes in a band"}, "0": {"r²SCAN at the core": "leaves holes in a band", "r²SCAN in the perfect crystal": "leaves holes in a band"}, "−1": {"r²SCAN at the core": "4 Si at 2.00–2.04 Å, 0.0 μB", "r²SCAN in the perfect crystal": "4 Si at 2.08 Å, 0.0 μB", "binding_eV": {"r²SCAN": 0.56, "HSE06": 0.56}}}, "charge_levels": {"about": "Transitions between the charges that count, in eV above the perfect crystal's valence edge, so with no shallow, hydrogen-like ones. HSE06 has only the charges that r²SCAN makes stable in or near its gap, at the core or in the crystal. The core's are given only within the window in which the clean core stays neutral, as judged by the clean array's bands and by opening a bond to trap two carriers.", "r²SCAN": {"crystal's_gap": 0.77, "in_the_perfect_crystal": "none found", "window": [0.21, 0.34], "at_the_core": "none found", "binding_eV_with_the_Fermi_level_at_the_window's_ends": [0.56, 0.56]}, "HSE06": {"crystal's_gap": 1.15, "in_the_perfect_crystal": "none found", "window": [0.23, 0.73], "at_the_core": "none found", "binding_eV_with_the_Fermi_level_at_the_window's_ends": [0.56, 0.56]}}, "by_place": {"about": "r²SCAN's binding at each unlike place that it relaxed, with the charge −1 there and in the perfect crystal.", "columns": ["x from the core's middle (Å)", "y", "the clean site's volume (% over the crystal's)", "nearest atoms", "binding (eV)"], "rows": [[-1.0, 2.8, -7.7, "4 Si at 2.00–2.04 Å", 0.56], [-2.1, 3.5, -9.1, "4 Si at 2.00–2.05 Å", 0.55], [1.2, 3.5, -8.1, "4 Si at 2.00–2.10 Å", 0.45], [-9.8, 8.7, 0.2, "4 Si at 2.08–2.09 Å", -0.02, "between the dislocations"], [-0.5, 0.5, 2.6, "4 Si at 2.01–2.18 Å", -0.04], [-0.6, -3.7, 15.1, "4 Si at 2.10–2.28 Å", -0.75]]}, "structures_in_r²SCAN": {"about": "Of the main states. Atoms are given in Å from the guest, with z along the line, and at the core y normal to {111}. The crystal's nearest neighbours are 2.36 Å apart. A Löwdin charge depends on its basis, and suits only a comparison of the two places.", "clean_core": {"period_ang": 7.7, "in_7.70_ang_of_line": {"rings_of_3_4_5_or_7_atoms": {"5": 5, "7": 6}, "atoms_without_their_four_usual_neighbours": {}}, "shortest_and_longest_bonds_ang": {"Si–Si": [2.28, 2.54]}, "least_and_greatest_bond_angle_deg": [91, 138]}, "at_the_core": {"ang_from_the_core's_middle": 2.9, "side": "the extra half-plane's (compressed)", "clean_site's_Voronoi_volume_percent_over_the_crystal's": -7.7, "clean_site's_neighbours": {"Si": 4}, "electron's_potential_energy_at_the_clean_site_over_the_far_atoms'_eV": 0.44, "nearest_atoms": "4 Si at 2.00–2.04 Å", "ang_off_its_site": 0.03, "host_atoms_that_moved_over_0.3_bonds": 0, "Lowdin_charge_e": -0.83, "moment_added_to_the_cell_muB": 0.0, "charge_correction_eV": 0.06, "atoms": ["B 0.00 0.00 0.00", "Si 0.31 -1.97 -0.16", "Si -0.95 0.65 -1.66", "Si 1.89 0.62 -0.35", "Si -0.88 0.48 1.77", "Si 3.06 -0.21 1.43", "Si 0.41 -2.25 -2.59", "Si -3.03 -0.35 -1.74", "Si -1.09 2.81 1.89", "Si 2.44 -2.42 0.94", "Si 2.12 2.91 -0.32", "Si 0.03 -0.15 -3.65", "Si -3.02 -0.35 2.06", "Si -1.14 2.93 -1.93", "Si -1.43 -3.39 0.43", "Si 3.07 -0.22 -2.30", "Si 0.03 -0.19 3.89", "Si 2.14 0.61 3.45", "Si -2.70 -2.71 -1.50", "Si 1.05 3.66 1.65", "Si -4.19 0.41 0.15"]}, "in_the_perfect_crystal": {"nearest_atoms": "4 Si at 2.08 Å", "ang_off_its_site": 0.0, "host_atoms_that_moved_over_0.3_bonds": 0, "Lowdin_charge_e": -0.76, "moment_added_to_the_cell_muB": 0.0, "charge_correction_eV": 0.06, "atoms": ["B 0.00 0.00 0.00", "Si -1.96 -0.69 0.00", "Si 0.00 2.08 0.00", "Si 0.98 -0.69 1.70", "Si 0.98 -0.69 -1.70", "Si -2.19 -3.07 0.00", "Si -1.08 3.08 1.87", "Si -1.08 3.08 -1.87", "Si -3.27 -0.01 1.87", "Si -3.27 -0.01 -1.87", "Si 2.16 3.08 0.00", "Si 1.09 -3.07 1.90", "Si 3.26 -0.01 1.90", "Si 1.09 -3.07 -1.90", "Si 3.26 -0.01 -1.90", "Si 0.01 -0.01 3.78", "Si 0.01 -0.01 -3.78"]}}, "notes_on_the_results": {"doubts": ["In r²SCAN the clean cell would itself take up charge at that Fermi level, so the neutral line isn't the true reference there."]}, "run_times": ["r²SCAN relaxation of the host alone in the dipole's cell, with a search for lower electronic states, in our DFT code (576 atoms): 521 s on 32 vCPUs (Intel Xeon).", "a search of a defect's sites and shapes, with the learned potential PET-MAD, 2 runs (576 atoms): 203 to 214 s each on 16 vCPUs (AMD EPYC).", "r²SCAN relaxation of the defect in the dipole's cell, with a search for lower electronic states, in our DFT code, 11 runs (576 atoms): 26 to 56 s each on one H100.", "relaxations with a learned potential, and not DFT, 6 runs (576 atoms): 5 to 11 s each on one shared H100.", "HSE06 single point of the defect in the dipole's cell, with a search for lower electronic states, in our DFT code, 2 runs (576 atoms): 46 to 47 s each on one H100.", "HSE06 single point of the host alone in the dipole's cell, with a search for lower electronic states, in our DFT code (576 atoms): 46 s on one H200.", "r²SCAN relaxation of carriers that the clean core traps, in the dipole's cell, with a search for lower electronic states, in our DFT code, 2 runs (576 atoms): 480 to 506 s each on 32 vCPUs (AMD EPYC).", "dielectric-dependent r²SCAN hybrid single point of the defect in the dipole's cell, with a search for lower electronic states, in our DFT code (576 atoms): 61 s on one H100.", "dielectric-dependent r²SCAN hybrid single point of the host alone in the dipole's cell, with a search for lower electronic states, in our DFT code (576 atoms): 60 s on one H200.", "r²SCAN relaxation of the host alone in the perfect supercell, with a search for lower electronic states, in our DFT code (576 atoms): 321 s on 32 vCPUs (AMD EPYC).", "r²SCAN relaxation of the defect in the perfect supercell, with a search for lower electronic states, in our DFT code, 3 runs (576 atoms): 310 to 708 s each on 32 vCPUs (AMD EPYC).", "HSE06 single point of the defect in the perfect supercell, with a search for lower electronic states, in our DFT code (576 atoms): 45 s on one H200.", "HSE06 single point of the host alone in the perfect supercell, with a search for lower electronic states, in our DFT code (576 atoms): 47 s on one H100.", "dielectric-dependent r²SCAN hybrid single point of the defect in the perfect supercell, with a search for lower electronic states, in our DFT code (576 atoms): 60 s on one H200.", "dielectric-dependent r²SCAN hybrid single point of the host alone in the perfect supercell, with a search for lower electronic states, in our DFT code (576 atoms): 56 s on one H200."]}